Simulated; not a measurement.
{"film": "amorphous In–Zn oxide (In:Zn = 1:2)", "defect": "an oxygen vacancy", "method": "Plane-wave PAW DFT in VASP 6.6.1, with the potentials In_d, Ga_d_GW, Zn, O and H, at 450 eV, in a periodic amorphous cell of about 72 metal atoms, made self-consistent at the one k-point (¼, ¼, ¼). Each run begins with a rough one in PBEsol, which in a charged cell gives a BRMIX warning, as it starts from neutral atoms. Every run is a single point at a structure that r²SCAN relaxed in our DFT code, in a cell that a learned potential had quenched. A defect's structure is a minimum from a search about one site. It needn't be the lowest there, nor its charge the stable one. The cell has one defect for about 100 O, and a uniform background cancels any charge. Its O are matched to the perfect film's by the least movement, which also names any vacant site, and a distance from the defect is from the nearest of that site and its H. The O K edge is the absorption of X-rays by one O's 1s electron, in the dipole approximation, as the mean of three polarisations. The cell is made self-consistent, without spin, with a whole 1s electron or half of one taken from that O and from the cell, in the meta-GGA r²SCAN or LAK. With that density held, the empty levels are found at four special k-points. A line's energy is its level, plus the cost in total energy of the whole hole in the same functional, plus one constant for each method, which puts crystalline ZnO's highest peak at 537.6 eV, the median of seven published spectra, which span 1.1 eV. Lines are Gaussians, 1 eV wide at half height, and there are no vibrations or excitations of a second electron. Everything is for 528 to 548 eV. The edge is where the cross-section first reaches 0.25 Mb, the mean energy is weighted by it, and a peak is a maximum that stands out by 3% of the highest. An initial-state shift is the depth of r²SCAN's 1s level with no hole, less the mean in the perfect cell. For that, the levels of the half of the atoms that lie furthest from the defect are aligned with the perfect cell's. The O is the hydroxyl's, or at a vacancy the one within 4 Å whose level the vacancy changes most, up or down. It's compared with the O at the same site of the perfect film. A film's spectrum would be the mean over all its O. In, Ga and Zn count as bonded to O within 2.65, 2.35 and 2.5 Å, and to H within 2.45, 2.2 and 2.25, and H to O within 1.3.", "film's_making": "The film is modelled by 7 cubic, periodic and stoichiometric cells of 156 atoms, with no surface and no hydrogen of their own. A learned potential cooled each from a melt, at 10 K/ps from 1,900 to 700 K, at no pressure. 1 more of this film's cells was dropped for beginning to crystallise. r²SCAN relaxed the cells to zero pressure, though a cube keeps a shear stress of about 1 GPa, and aged them: it put a vacancy (neutral, and +2) or a proton at each O, or a hydride beside each metal atom, relaxed, undid that and relaxed again, and kept any form that was over 0.04 eV lower with no O–O or metal–metal bond. A wider search can still find lower ones. A sputtered or ALD film isn't made so, and its structure may differ.", "known_errors": "At three sites in r²SCAN with a whole hole, a 3×3×3 mesh in place of the four k-points changed the cross-section by 1% on average, and moved the edge and peaks by at most 0.1 eV, though a faint peak can come or go. No larger cell was tried, and no second code has repeated a spectrum.", "lab_check": "Six measured peaks of crystalline β-Ga₂O₃, In₂O₃ and Mg(OH)₂ were compared with our nearest ones. On the scale that we had fixed beforehand, from the highest peaks of ZnO and MgO, r²SCAN's with a whole hole were 1.0 eV off on average, or 30% of the peaks' spacing, which misses our bar of 15%. That matched different peaks of MgO, so after seeing the spectra we set the scale here on ZnO alone. On it the miss is 0.5 eV (15%) with a whole hole in either functional, which is no fresh test. Half a hole does as well on the oxides, but gives no separate first peak in the hydroxide. The heights weren't checked, and we found no measured spectrum of a film like these or of a defect.", "series": "O K edges: oxygen vacancies in amorphous In–Zn oxide (In:Zn = 1:2)", "cell": {"name": "cell 4, site 102", "atoms_with_no_defect": "In24 Zn48 O84", "side_Å": 12.48, "film's_density_g/cm³": 6.17}, "charge": "0", "metals_about_the_vacant_site_in_the_perfect_film": "Zn5", "atoms_within_4_Å_of_the_defect_or_described_below,_by_their_numbers_in_this_cell,_xyz_in_Å": "the vacant site: 0.00 0.00 0.00; Zn 53: -1.57 -0.48 -0.51; Zn 40: 0.44 -1.77 0.14; Zn 58: -0.59 -0.16 1.94; Zn 26: 2.05 0.44 0.32; O 132: 1.43 0.75 -1.63; Zn 31: 0.04 2.00 -1.43; O 152: 1.39 -0.30 2.05; O 87: -2.56 1.08 0.04; O 134: -1.35 -0.65 -2.53; O 128: 0.19 3.14 0.16; O 79: -1.09 1.56 2.65; In 5: 0.68 -0.90 -3.08; O 136: 2.25 -2.41 0.23; O 124: -1.37 -1.89 2.34; O 109: -2.64 -2.21 -0.46; In 16: -1.76 2.88 1.11; O 147: -0.16 -3.64 0.13; O 106: -1.46 2.42 -2.48; O 148: 2.91 1.83 1.53; O 100: 3.89 0.07 -0.42", "about_this_form": ["In r²SCAN this form's highest filled level lies over the conduction edge or within 0.3 eV of it, so in a larger cell the band may take its electrons."], "O": "atom 132", "is": "the most changed O within 4 Å", "neighbours_(and_how_many_O_each_metal_has)": "Zn at 1.89 Å (3 O), Zn at 2.07 Å (4 O), In at 2.29 Å (6 O), In at 2.32 Å (5 O)", "from_the_defect_Å": 2.3, "in_the_perfect_film": "Zn at 1.90 Å (4 O), Zn at 2.07 Å (4 O), In at 2.24 Å (5 O), In at 2.26 Å (6 O)", "moved_from_there_Å": 0.79, "initial-state_shift_in_r²SCAN_eV": 0.26, "of_which_the_change_from_the_perfect_film_eV": 0.38, "absorption_in_the_perfect_film": {"cross-section_in_Mb_at_every_0.5_eV_from_528_eV": {"r²SCAN, whole hole": "0.00 0.00 0.00 0.00 0.01 0.02 0.08 0.21 0.40 0.68 0.94 0.93 0.81 0.69 0.62 0.61 0.70 0.82 0.87 0.88 0.83 0.77 0.75 0.67 0.55 0.46 0.40 0.34 0.30 0.29 0.30 0.31 0.32 0.35 0.38 0.39 0.36 0.33 0.31 0.30 0.31", "r²SCAN, half a hole": "0.00 0.00 0.00 0.01 0.03 0.08 0.16 0.27 0.45 0.70 0.90 0.94 0.83 0.73 0.68 0.69 0.81 0.90 1.00 1.05 1.00 1.00 0.98 0.87 0.74 0.64 0.53 0.44 0.39 0.36 0.35 0.35 0.38 0.42 0.45 0.44 0.41 0.38 0.35 0.35 0.36", "LAK, whole hole": "0.00 0.00 0.00 0.00 0.01 0.03 0.10 0.23 0.42 0.71 0.93 0.89 0.78 0.68 0.61 0.60 0.69 0.80 0.83 0.83 0.78 0.73 0.73 0.65 0.53 0.44 0.39 0.33 0.29 0.29 0.29 0.30 0.32 0.35 0.38 0.39 0.36 0.33 0.31 0.29 0.30"}, "peaks_in_eV_(and_Mb)": {"r²SCAN, whole hole": "533.2 (0.96), 537.4 (0.88), 545.3 (0.39)", "r²SCAN, half a hole": "533.3 (0.95), 537.4 (1.05), 545.1 (0.45)", "LAK, whole hole": "533.1 (0.94), 537.3 (0.83), 545.4 (0.39)"}, "edge_eV": {"r²SCAN, whole hole": 531.63, "r²SCAN, half a hole": 531.42, "LAK, whole hole": 531.58}, "mean_energy_eV": {"r²SCAN, whole hole": 538.29, "r²SCAN, half a hole": 538.43, "LAK, whole hole": 538.25}}, "absorption_with_the_defect": {"cross-section_in_Mb_at_every_0.5_eV_from_528_eV": {"r²SCAN, whole hole": "0.00 0.00 0.00 0.00 0.01 0.04 0.11 0.25 0.51 0.81 1.08 1.18 1.06 0.81 0.65 0.61 0.60 0.55 0.50 0.52 0.56 0.57 0.54 0.49 0.47 0.49 0.49 0.43 0.39 0.39 0.41 0.47 0.50 0.48 0.47 0.44 0.37 0.31 0.30 0.30 0.29", "r²SCAN, half a hole": "0.00 0.00 0.00 0.02 0.05 0.09 0.18 0.35 0.57 0.83 1.11 1.30 1.18 0.94 0.82 0.81 0.73 0.63 0.62 0.67 0.71 0.71 0.65 0.59 0.60 0.61 0.54 0.49 0.47 0.47 0.51 0.56 0.56 0.57 0.56 0.48 0.40 0.36 0.34 0.33 0.34", "LAK, whole hole": "0.00 0.00 0.00 0.00 0.01 0.05 0.13 0.29 0.56 0.86 1.10 1.17 1.01 0.75 0.61 0.58 0.58 0.52 0.47 0.49 0.53 0.54 0.52 0.47 0.45 0.48 0.47 0.42 0.38 0.37 0.40 0.46 0.50 0.49 0.46 0.44 0.36 0.30 0.29 0.29 0.29"}, "peaks_in_eV_(and_Mb)": {"r²SCAN, whole hole": "533.5 (1.18), 538.3 (0.57), 544.0 (0.50)", "r²SCAN, half a hole": "533.5 (1.31), 538.2 (0.71), 544.7 (0.57)", "LAK, whole hole": "533.4 (1.17), 538.4 (0.54), 544.1 (0.50)"}, "edge_eV": {"r²SCAN, whole hole": 531.5, "r²SCAN, half a hole": 531.23, "LAK, whole hole": 531.41}, "mean_energy_eV": {"r²SCAN, whole hole": 538.31, "r²SCAN, half a hole": 538.3, "LAK, whole hole": 538.26}}, "change_from_the_perfect_film_eV": {"edge": {"r²SCAN, whole hole": -0.13, "r²SCAN, half a hole": -0.19, "LAK, whole hole": -0.17}, "mean energy": {"r²SCAN, whole hole": 0.02, "r²SCAN, half a hole": -0.14, "LAK, whole hole": 0.0}}, "run_times": ["r²SCAN ground state, with core levels and field gradients, in VASP, 2 runs (155 to 156 atoms): 675 to 712 s each on 16 vCPUs (AMD EPYC).", "r²SCAN single point with a core hole, and its absorption at that density, in VASP, 2 runs (155 to 156 atoms): 1,254 to 1,447 s each on 16 vCPUs (Intel Xeon).", "r²SCAN single point with half a core hole, and its absorption at that density, in VASP, 2 runs (155 to 156 atoms): 1,306 to 1,635 s each on 16 vCPUs (AMD EPYC, Intel Xeon).", "LAK single point with a core hole, and its absorption at that density, in VASP, 2 runs (155 to 156 atoms): 1,476 to 1,512 s each on 16 vCPUs (AMD EPYC, Intel Xeon).", "LAK ground state, with core levels and field gradients, in VASP, 2 runs (155 to 156 atoms): 681 to 800 s each on 16 vCPUs (AMD EPYC)."]}